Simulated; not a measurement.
{"formula": "CsNaRhCl6", "space_group": "P312", "property": "magnetic ground state among collinear orders", "method": {"name": "r²SCAN+rVV10", "program": "dft", "known_error": "On insulators without a U in our tests, it told rightly whether a magnet has a net moment or is an antiferromagnet in 124 of 135, missed measured ordered moments by 0.4 μB on average, and gave an order to 9 of 22 that really have none. Its competing phases and elements may have used any of our builds. Put on one zero, their energies agreed within 0.13 meV per atom in nine of ten, but about one magnetic run in fifty ended in another state."}, "notes": ["The moments are spins alone, and a site's is that within a sphere whose radius is about 0.4 of its atom's shortest bond. That holds only a third to three quarters of a 4d or 5d ion's spin.", "Without a U, the gap in r²SCAN+rVV10 of a compound with moments on an open d shell can be several times too narrow."], "caution": "Some of these results are doubtful; see the notes after them.", "values": {"magnetic_order": "antiferromagnetic", "kind_of_order_is_decided_in_this_method": false, "net_moment_μB_per_formula_unit": 0.0, "site_moments_μB": {"Rh": [0.59, -0.59], "Cl": [0.04, -0.04]}, "list_of_orders": [{"order": "the ground state's order (spins opposed in none of the Rh–Rh pairs at 6.68 Å and all at 7.47 Å)", "energy_meV_per_magnetic_atom": -0.2}, {"order": "parallel spins", "energy_meV_per_magnetic_atom": 0}, {"order": "spins opposed in 2/3 of the Rh–Rh pairs at 6.68 Å and all at 7.47 Å", "energy_meV_per_magnetic_atom": 0.3}, {"order": "spins opposed in 2/3 of the Rh–Rh pairs at 6.68 Å and none at 7.47 Å", "energy_meV_per_magnetic_atom": 0.8}]}, "structure": {"cell": {"a": 6.677, "c": 7.472}, "sites": [["Cs", "1a", 0, 0, 0], ["Na", "1d", "1/3", "2/3", 0.5], ["Rh", "1f", "2/3", "1/3", 0.5], ["Cl", "6l", 0.3848, 0.0469, 0.6798]], "relaxed_in": "r²SCAN+rVV10", "starting_structure": "a calculated one from the Alexandria database"}, "ground_state": {"method": "r²SCAN+rVV10", "program": "dft", "energy_above_hull_meV_per_atom": 104}, "notes_on_the_results": {"notes": ["By their coarse meshes of k-points, the list's energies can be several meV off.", "The magnetic order is undecided, since the lowest states are too close to rank with confidence. One of them has a net moment of 1.0 μB per formula unit, and the values are for another. Spins are parallel out to 6.68 Å, and opposed in all of the Rh–Rh pairs at 7.47 Å and in all at 10.02 Å. The spins form alternating (001) layers, 7.5 Å apart. With its spins parallel, the net moment is 1.00 μB per formula unit, which counts the spin outside the spheres too.", "This is the lowest state found from seven collinear starts. The list's distances and energies, per Rh, are from rougher runs with fewer k-points, on the structure relaxed from parallel spins. With the full k-points, and relaxed only where that promised a gain, this state lies 0.4 meV per Rh below parallel spins. Relaxing this order promised next to no gain, so its structure is the one to which the parallel start relaxed. The list leaves out the state without moments, which lies at +129.", "The Rh ions lie on a symmetry axis and, by a rough count from the net moment, may have their d level partly filled. Uniform strains that split it led to no clearly lower state, but no run started from a Jahn–Teller distortion that alternates from ion to ion. So r²SCAN+rVV10 could have missed a gap that needs such a distortion, or an order of the orbitals or charges.", "The ground state leaves out spin–orbit coupling, which is strong on Rh, and can change or remove the moments, and with them the order and any gap."]}}